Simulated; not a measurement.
{"formula": "NaPb2IO6", "space_group": "Fm-3m", "property": "effective masses", "method": {"name": "r²SCAN without spin–orbit coupling or phonons, as the bare bands' conductivity masses, averaged over each edge's carriers at 300 K", "program": "The DFT code and BoltzTraP2 26.3.1", "known_error": "Without spin–orbit coupling, masses in compounds of Tl, Pb, Bi, Po or At can be far off, and in our tests on two lead chalcogenides were about four times the measured ones or more."}, "notes": ["The distance to the next band is the least at one k-point, among the states within 0.1 eV of the edge.", "Spin–orbit coupling on its heavy atoms can change the masses markedly.", "The remaining notes are on the crystal's structure and ground state.", "A real form can lie above another if it is made at high pressure or temperature. DFT can also misrank two forms, as r²SCAN puts rutile above anatase, and hcp Co above bcc.", "The gap in r²SCAN is typically 20 to 30% too narrow, by our tests.", "With spin–orbit coupling a gap in r²SCAN is usually too narrow, so it needn't be nearer the real one than the gap without."], "caution": "The crystal's structure or ground state is in some doubt; see the notes after the results.", "structure": {"cell": {"a": 8.165}, "sites": [["Na", "4a", 0, 0, 0], ["Pb", "8c", 0.25, 0.25, 0.25], ["I", "4b", 0.5, 0.5, 0.5], ["O", "24e", 0.2707, 0, 0]], "relaxed_in": "r²SCAN", "starting_structure": "a calculated one from the Materials Project"}, "values": {"electron_mass_mₑ": 0.41, "electron_density_of_states_mass_mₑ": 0.86, "effective_density_of_conduction_states_at_300_K_per_cm3": 2e+19, "conduction_bottom_at": "X", "distance_to_the_next_conduction_band_eV": 1.34, "hole_mass_mₑ": 2.2, "hole_density_of_states_mass_mₑ": 9.0, "effective_density_of_valence_states_at_300_K_per_cm3": 6.8e+20, "valence_top_at": "X", "distance_to_the_next_valence_band_eV": 0.0}, "ground_state": {"method": "r²SCAN", "program": "dft", "energy_above_hull_meV_per_atom": 31, "magnetic_order": "none"}, "notes_on_the_results": {"notes": ["The remaining notes are on the crystal's structure and ground state.", "The crystal lies 31 meV per atom above another structure of this formula, one from the Materials Project in space group P2_1/c."]}, "run_times": {"this_property": ["r²SCAN single point with band energies, 4 runs (10 atoms, 4×4×4 k-mesh): from 6 s (bands at 20 k-points) to 13 s (bands at 112 k-points) on 4 vCPUs (AMD EPYC), summing to 38 s.", "r²SCAN single point with band energies, 2 runs (10 atoms, 4×4×4 k-mesh, bands at 320 k-points): 9 to 11 s each on 16 vCPUs (AMD EPYC).", "BoltzTraP2, band interpolation and Boltzmann transport (10 atoms, 4 bands, 310 irreducible k-points): 15 s on 4 vCPUs (AMD EPYC).", "Together these used 8.9 vCPU-minutes."]}}